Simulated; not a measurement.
{"formula": "Ba2CuGa7", "space_group": "P-4m2", "property": "orbital make-up of the electronic states", "method": {"name": "r²SCAN, with Löwdin's projections of the states", "program": "our DFT code", "known_error": "In our tests on 61 crystals, our DFT code and VASP agreed within 0.05 eV on a centre and 1 point on a share nine times in ten, but another choice of orbitals often changes a share by 10 to 60% of itself, and typically moves a centre by 0.1 eV, or by 0.3 for an early metal's d and 0.7 for a metal's p."}, "notes": ["Our DFT code projects the states on free atoms' orbitals, made orthogonal by Löwdin's method, and our own script averages over energy, so counts and shares are approximate.", "A shell's centre is the mean energy of the middle 80% of its filled states, over all its element's atoms, and its marks are the means around their 10% and 90% points. Its count includes its share of the bonds, so a formally empty shell has one too.", "Energies are from the Fermi level, and states are counted down to −12 eV, or −17 for Ba 5p, Ga 4s and Ga 4p. A shell may have gaps between its marks, so its centre is a mean and needn't be a level. Weight in a distant band can pull a mark far out, and the centre too.", "Densities of states are of both spins, and are converged to about 5%, except beside narrow peaks and in dips. Those at the Fermi level are averaged over about 0.1 eV, so beside a steep edge they take in its tail.", "The rest of the states lies in shells that aren't named, such as most elements' outer s, or in no orbital, as between the atoms. Most metals' empty p shells aren't projected on, so their neighbours' counts and shares take in part of that weight.", "The empty d shell of Ba is projected on for the shares, and not for the counts.", "The d shell of Ba is wide enough to take in part of the neighbours' states, so its weight at the Fermi level can be too high.", "These states are calculated without spin–orbit coupling, which would split Ba 5p."], "structure": {"cell": {"a": 4.484, "c": 10.843}, "sites": [["Ba", "2g", 0, 0.5, 0.248], ["Cu", "1a", 0, 0, 0], ["Ga", "1b", 0.5, 0.5, 0], ["Ga", "1c", 0.5, 0.5, 0.5], ["Ga", "1d", 0, 0, 0.5], ["Ga", "2g", 0, 0.5, 0.6326], ["Ga", "2g", 0, 0.5, 0.88]], "relaxed_in": "r²SCAN", "starting_structure": "a calculated one from the Alexandria database"}, "values": {"filled_shells": {"Ba 5p": {"electrons_per_atom": 5.9, "centre_eV": -13.43, "lower_mark_eV": -13.6, "upper_mark_eV": -12.0}, "Cu 3d": {"electrons_per_atom": 9.7, "centre_eV": -2.83, "lower_mark_eV": -3.3, "upper_mark_eV": -2.2}, "Ga 4s": {"electrons_per_atom": 1.2, "centre_eV": -6.31, "lower_mark_eV": -9.3, "upper_mark_eV": -2.3}, "Ga 4p": {"electrons_per_atom": 2.3, "centre_eV": -3.02, "lower_mark_eV": -8.6, "upper_mark_eV": -0.5}}, "states_at_the_fermi_level_per_eV_per_atom": 0.27, "mean_states_per_eV_per_atom_in_ranges_from_the_fermi_level": {"−1.5 to 0 eV": 0.43, "−0.3 to 0 eV": 0.37, "0 to 0.3 eV": 0.31, "0 to 1.5 eV": 0.29}, "shares_at_the_fermi_level_percent": {"Ga 4p": 60, "Ba 5d": 22, "Ga 4s": 8, "Cu 3d": 4, "the rest": 6}, "states_at_the_fermi_level_per_eV_per_atom_of_its_element": {"Ba 5d": 0.3, "Cu 3d": 0.11, "Ga 4s": 0.03, "Ga 4p": 0.24}}, "ground_state": {"method": "r²SCAN", "program": "our DFT code", "energy_above_hull_meV_per_atom": 28, "magnetic_order": "none"}, "notes_on_the_results": {"notes": ["Within 1.5 eV of the Fermi level the density of states, per eV and atom and averaged over about 0.1 eV, is highest (0.60) at the lower end of that range. Within 1.5 eV of the Fermi level it is lowest (0.11) at +0.70 eV."]}, "run_times": {"this_property": ["Our DFT code, r²SCAN single point with density of states, 2 runs (10 atoms, 256 k-points, 1,350-point k-mesh for the density of states): 29 to 31 s each on 16 vCPUs (AMD EPYC).", "Of these, the runs added for the analysis of the shells (methods run: r²SCAN) used 7.7 vCPU-minutes.", "Of these, the runs added for the analysis of the Fermi level (methods run: r²SCAN) used 8.3 vCPU-minutes.", "A calculation may also rest on runs that weren't added for it."]}}